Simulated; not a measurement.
{"formula": "Ca2Mg2CuP3", "space_group": "P6_3/mmc", "property": "large polarons", "method": {"name": "r²SCAN, by Fröhlich's model and Feynman's solution of it, from the band masses, the Born charges and the vibrations at Γ", "program": "dft", "known_error": "In our tests on six simple semiconductors and halides, the electrons' coupling lay within 20% of the value that follows from measurements in five (listed by Devreese, arXiv:cond-mat/0004497) and was half of it in CuCl (whose measured phonon we took from memory), and holes, edges of d or f bands and compounds of Pb, Bi or Po weren't tested."}, "notes": ["Masses are in electron masses, at the polar phonons' energy from each band edge, and α is the Fröhlich coupling. The model leaves out short-range forces, which can trap a carrier whatever its α."], "caution": "Some of these results are doubtful; see the notes after them.", "values": {"electron_frohlich_coupling": 0.68, "electron_polaron_binding_meV": 27, "electron_polaron_mass_m_e": 0.46, "hole_frohlich_coupling": null, "hole_polaron_binding_meV": null, "hole_polaron_mass_m_e": null, "mean_longitudinal_polar_phonon_meV": 39}, "structure": {"cell": {"a": 4.142, "c": 21.77}, "sites": [["Ca", "4e", 0, 0, 0.1615], ["Mg", "4f", "1/3", "2/3", 0.543], ["Cu", "2c", "1/3", "2/3", 0.25], ["P", "2d", "1/3", "2/3", 0.75], ["P", "4f", "1/3", "2/3", 0.0796]], "relaxed_in": "r²SCAN", "starting_structure": "a calculated one, made by putting other elements into a structure from the Materials Project or the Crystallography Open Database and relaxing it with the learned potential PET-OMat"}, "ground_state": {"method": "r²SCAN", "program": "dft", "energy_above_hull_meV_per_atom": 15, "magnetic_order": "none"}, "notes_on_the_results": {"notes": ["ε∞ is 8.52 and ε₀ is 15.3, and 1/ε∞ − 1/ε₀, as a mean over directions, is 0.0518. The longitudinal polar modes that screen most lie between 28 and 49 meV.", "Electrons, at M: the conductivity mass is 0.40, and α uses ⟨√m⟩² = 0.48. Summed over the polar modes, α is 0.68, and with a mean phonon of 39 meV the length √(ħ/2mω) is 14.3 Å. The polaron is bound by 26.8 meV, and its mass is 0.46. With the band's anisotropy, the coupling adds to the polaron's mass, to first order, as α = 0.82 would in a round band. By direction and band, the masses run from about 0.19 to 1.0 or more, so one mass stands for them only roughly.", "Holes, at Γ: by our interpolation, one of their bands is flat, or curves the other way, in some direction, so no mass is given, and the model isn't applied.", "Each band within 0.12 eV of an edge is calculated out to 0.4 Å⁻¹ from it, and interpolated smoothly between the calculated directions. The conductivity mass is from the carriers' mean squared speed in those bands, by Boltzmann's weights. Their kT is set to two fifths of the phonons' energy, so that a parabolic band's current would be carried at that energy.", "For the coupling and the range of masses, a band is taken as a parabola in each direction, which understates α and the polaron's mass where it flattens further out. Where it doesn't reach the phonons' energy, the parabola is fitted where it comes nearest to that, and is rough. In the coupling, a split-off band counts by its Boltzmann factor at 300 K, or is left out if it's over 0.04 eV away and flat in some direction. A polaron's mass is the conductivity mass times the factor that Feynman's whole solution gives for the ellipsoid that best fits its band.", "With so narrow a calculated gap, ε∞ and a light band's mass can be far off, and the polarons' values with them.", "The remaining notes are on the crystal's structure and ground state.", "At its size, the gap in r²SCAN is typically 20 to 40% too narrow, by our tests, and can be under half the real one."]}, "run_times": {"this_property": ["r²SCAN DFPT Γ-point phonons, permittivity and Born charges with their ground state (16 atoms, 98 k-points, 588-point k-mesh for the density and further k-points of its own for the field's response): 2.2 min on 16 vCPUs (AMD EPYC).", "r²SCAN single point with band energies, 2 runs (16 atoms, 128 k-points): 6 s (bands at 49 k-points) and 9 s (bands at 42 k-points) on 16 vCPUs (AMD EPYC).", "r²SCAN single point with band energies (16 atoms, 128 k-points, bands at 169 k-points): 45 s on 4 vCPUs (Intel Xeon).", "Together these used 42 vCPU-minutes."]}}